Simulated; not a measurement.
{"formula": "Cu3P11", "space_group": "Cm", "property": "Pockels effect", "method": {"name": "r²SCAN perturbation theory for χ⁽²⁾, the Raman tensors, the Born charges and the vibrations at Γ, in a clamped cell at 0 K and at low optical frequency", "program": "The DFT code, with our own scripts for combining those by Veithen, Gonze and Ghosez's formula", "known_error": "In our tests on three crystals whose gaps in r²SCAN are under 1.5 eV, CdSe's r was 0.9 times the measured one, GaAs's 1.4 times, and CuCl's had the wrong sign."}, "notes": ["r is in Voigt's notation, with x along a, y along b and z normal to both. Symmetry gives the entries that aren't listed, and all change sign in the inverted crystal.", "Each largest value is over all polarisations of the light and directions of the field. The field's sense, which isn't given, is the one that makes r positive, and its parts' signs follow that.", "A field E changes the refractive index n by −n³rE/2.", "Copper's filled 3d levels lie too high in r²SCAN, which often makes the gap far too narrow, so the electrons' response may be several times too large.", "The electrons' and the ions' parts are given for the six largest entries only."], "values": {"largest_r_pm_per_V": 1.8, "largest_n3r_pm_per_V": 79.0, "largest_n3r_over_the_permittivity_along_the_field_pm_per_V": 6.2, "of_the_largest_r": {"light_polarised": "at θ = 65° from z and φ = 120° from x", "field": "at θ = 71° from z and φ = 114° from x", "electrons_part_pm_per_V": 1.79, "ions_part_pm_per_V": 0.01, "clamped_permittivity_along_the_field": 12.8, "vibrations_that_give_most": [{"frequency_cm-1": 274, "part_pm_per_V": 0.1, "kinetic_energy": "93% on P"}, {"frequency_cm-1": 126, "part_pm_per_V": 0.05, "kinetic_energy": "59% on Cu and 41% on P"}, {"frequency_cm-1": 412, "part_pm_per_V": 0.05, "kinetic_energy": "99% on P"}]}, "r_pm_per_V": {"r62": 1.35, "r21": 1.3, "r42": -0.91, "r11": -0.67, "r23": -0.65, "r33": -0.64, "r53": 0.29, "r13": 0.25, "r31": 0.14, "r51": 0.01}, "electrons_parts_pm_per_V": {"r62": 1.28, "r21": 1.23, "r42": -0.85, "r11": -0.62, "r23": -0.83, "r33": -0.71}, "ions_parts_pm_per_V": {"r62": 0.06, "r21": 0.07, "r42": -0.06, "r11": -0.05, "r23": 0.18, "r33": 0.06}, "refractive_indices_for_light_polarised": {"at θ = 66° from z and φ = 180° from x": 3.482, "along b": 3.548, "at θ = 24° from z and φ = 0° from x": 3.569}}, "structure": {"cell": {"a": 12.616, "b": 7.239, "c": 6.336, "beta": 119.44}, "sites": [["Cu", "2a", 0, 0, 0], ["Cu", "2a", 0.2878, 0, 0.5656], ["Cu", "2a", 0.5789, 0, 0.3892], ["P", "2a", 0.0808, 0, 0.4247], ["P", "2a", 0.4724, 0, 0.9547], ["P", "2a", 0.7988, 0, 0.6075], ["P", "4b", 0.018, 0.2535, 0.5199], ["P", "4b", 0.0679, 0.2624, 0.9092], ["P", "4b", 0.2573, 0.3433, 0.0419], ["P", "4b", 0.3245, 0.2651, 0.4191]], "relaxed_in": "r²SCAN", "starting_structure": "a calculated one from the Open Quantum Materials Database"}, "ground_state": {"method": "r²SCAN", "program": "dft", "energy_above_hull_meV_per_atom": 22, "magnetic_order": "none"}, "notes_on_the_results": {"notes": ["The electrons' response keeps r²SCAN's own gap, which is about 1.0 eV on its k-mesh, though a mesh can miss the band edges. The cell is clamped, as above its acoustic resonances, so the part that a piezoelectric strain adds is left out.", "The product n³r is largest for about the same light and field as r.", "The ratio of n³r to the clamped permittivity along the field is largest for about the same light and field as r.", "The remaining notes are on the crystal's structure and ground state.", "At its size, the gap in r²SCAN is typically 20 to 40% too narrow, by our tests, and can be under half the real one."]}, "run_times": {"this_property": ["r²SCAN DFPT Raman tensors and χ⁽²⁾ with their ground state (14 atoms, 4×4×4 k-mesh, 252-point k-mesh for the density and further k-points of its own for the field's response): 7.1 min on 16 vCPUs (Intel Xeon).", "r²SCAN DFPT Γ-point phonons, permittivity and Born charges with their ground state (14 atoms, 105 k-points, 340-point k-mesh for the density and further k-points of its own for the field's response): 4.1 min on 16 vCPUs (Intel Xeon).", "Together these used 3.0 vCPU-hours."]}}